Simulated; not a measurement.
{"formula": "VRh2Al3", "space_group": "P4/mmm", "property": "electric field gradients and quadrupole couplings", "method": {"name": "r²SCAN", "program": "dft", "known_error": "In our tests on 74 crystals, none a known magnet or with a U, 83 quadrupole couplings lay typically 10% from the measured ones, but small ones can be far off, and in four salts with nearly degenerate d orbitals Fe's Mössbauer splittings were mostly 1.6 to 3 times too large."}, "notes": ["The gradients are for atoms at rest. Vzz is the tensor's principal value of largest size. A coupling is the size of eQVzz/h, for the isotope's tabulated quadrupole moment Q (Stone, IAEA, INDC(NDS)-0833, 2021). A site's number counts its element's sites in the structure's order.", "The gradients are those of the magnetic state, whose order, uneven filling of the orbitals or slight distortion can give a site a gradient or an asymmetry that the structure's symmetry forbids. Where it makes a site's atoms differ, the largest is given. An NQR line leaves out the hyperfine field of that order, which would split it."], "caution": "Some of these results are doubtful; see the notes after them.", "values": {"sites": {"V": {"Vzz_1e21_V_per_m2": 4.48, "asymmetry": 0.0, "isotope": "51V", "quadrupole_coupling_size_MHz": 5.63, "highest_NQR_line_MHz": 1.21}, "Rh": {"Vzz_1e21_V_per_m2": 0.25, "asymmetry": 0.0}, "Al1": {"Vzz_1e21_V_per_m2": 0.01}, "Al2": {"Vzz_1e21_V_per_m2": -0.2, "asymmetry": 0.0, "Vzz_axis": "along c", "isotope": "27Al", "quadrupole_coupling_size_MHz": 0.714, "highest_NQR_line_MHz": 0.214}}}, "structure": {"cell": {"a": 2.977, "c": 9.275}, "sites": [["V", "1a", 0, 0, 0], ["Rh", "2g", 0, 0, 0.3385], ["Al", "1d", 0.5, 0.5, 0.5], ["Al", "2h", 0.5, 0.5, 0.1792]], "relaxed_in": "r²SCAN", "starting_structure": "a calculated one from the Alexandria database"}, "ground_state": {"method": "r²SCAN", "program": "dft", "energy_above_hull_meV_per_atom": 53, "magnetic_order": "antiferromagnetic"}, "notes_on_the_results": {"notes": ["At Al1, a coarser mesh of k-points changes the gradient by 74%.", "By Löwdin's projections, Al1's p orbital along the axis of Vzz holds 0.72 electrons, and the two across it 0.72 each on average; Al2's p orbital along the axis of Vzz holds 0.78 electrons, and the two across it 0.77 each on average. These counts move charge from anions to cations, so they compare only between sites with like neighbours, and to about 0.03 electron. In our tests an imbalance of under 0.2 electron followed the gradient poorly.", "At V and Rh, a coarser mesh of k-points may change the gradient by up to a quarter, or by 0.04 × 10²¹ V/m² where it is small.", "At Al1 the asymmetry comes out as 0.00, with Vzz along c, and 27Al's coupling and highest NQR line as 0.024 and 0.007 MHz. Only Vzz is given as a value, and it shows only that the gradient is near zero, since in a metal so small a one may be mostly the k-mesh's noise.", "The remaining notes are on the crystal's structure and ground state.", "Only some starts reach its moments, and DFT often gives such a metal moments that the real one lacks, so this one's may not be real."]}, "run_times": {"this_property": ["r²SCAN single point with electric field gradients, 2 runs (12 atoms, spin-polarised): 15 s (576 k-points) and 19 s (1,125 k-points) on 16 vCPUs (AMD EPYC).", "r²SCAN single point (12 atoms, 576 k-points, spin-polarised): 13 s on 16 vCPUs (AMD EPYC).", "Together these used 13 vCPU-minutes."]}}